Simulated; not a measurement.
{"film": "amorphous In–Ga–Zn oxide (In:Ga:Zn = 5:1:6)", "defect": "an oxygen vacancy", "method": "Plane-wave PAW DFT in VASP 6.6.1, with the potentials In_d, Ga_d_GW, Zn, O and H, at 450 eV, in a periodic amorphous cell of about 72 metal atoms, made self-consistent at the one k-point (¼, ¼, ¼). Each run begins with a rough one in PBEsol, which in a charged cell gives a BRMIX warning, as it starts from neutral atoms. Every run is a single point at a structure that r²SCAN relaxed in our DFT code, in a cell that a learned potential had quenched. A defect's structure is a minimum from a search about one site. It needn't be the lowest there, nor its charge the stable one. The cell has one defect for about 100 O, and a uniform background cancels any charge. Its O are matched to the perfect film's by the least movement, which also names any vacant site, and a distance from the defect is from the nearest of that site and its H. r²SCAN and LAK are meta-GGAs, and HSE06 is a screened hybrid. A shift is a core electron's binding energy, as XPS sees it, less its element's mean in the perfect cell. An initial-state shift has no hole, and is that of the depth of r²SCAN's 1s level, for the metals too. A shift with the hole comes from the cost in total energy of taking an electron from one atom's O 1s, In 3d, Ga 2p or Zn 2p shell and out of the cell, while the valence electrons relax, without spin, and the atoms and the other core electrons are held. That cost less the 1s level's depth is set against its mean over eight O, or two atoms of that metal, drawn at random from the perfect cell, and the difference is added to the initial-state shift. A defect's cell is aligned with the perfect one on the levels of the half of the atoms that lie furthest from the defect. The atoms described are any hydroxyl's O, the nearest metal to any H on metal and, where electrons are trapped, the nearby metal or pair of metals whose spheres gain most s electrons in r²SCAN. Beside an H, those must also match the metals that hold the electrons in our DFT code. If that leaves no O or no metal, the most changed one is added, which is that within 4 Å whose 1s level the defect moves most, up or down. In, Ga and Zn count as bonded to O within 2.65, 2.35 and 2.5 Å, and to H within 2.45, 2.2 and 2.25, and H to O within 1.3.", "film's_making": "The film is modelled by 7 cubic, periodic and stoichiometric cells of 162 atoms, with no surface and no hydrogen of their own. A learned potential cooled each from a melt, at 10 K/ps from 1,900 to 700 K, at no pressure. 1 more of this film's cells was dropped for beginning to crystallise. r²SCAN relaxed the cells to zero pressure, though a cube keeps a shear stress of about 1 GPa, and aged them: it put a vacancy (neutral, and +2) or a proton at each O, or a hydride beside each metal atom, relaxed, undid that and relaxed again, and kept any form that was over 0.04 eV lower with no O–O or metal–metal bond. A wider search can still find lower ones. A sputtered or ALD film isn't made so, and its structure may differ.", "known_errors": "An initial-state shift can have the wrong sign beside a defect: in our first 450 or so defects, r²SCAN's hole added 0.4 to 1.0 eV at a hydroxyl, and took 0.3 to 1.0 eV from a metal with trapped electrons, 0.2 ± 0.1 from a hydride's metal and 0.1 ± 0.2 from an O beside a vacancy. Beside a charged defect that was alone, with no free carriers, the shifts would be roughly 0.2 eV higher for each positive charge and lower for each negative one, which can be 100% of them, and that isn't added. The few drawn atoms leave the zero of the shifts with a hole unsure by about 0.04 eV, or 8% of a shift of 0.5 eV. In five defects' cells, a cutoff of 600 eV or four k-points moved r²SCAN's shifts by at most 0.01 eV, or 2% of their mean size. Between gases, such shifts were within about 5% of those of PySCF with all electrons, though each metal had only two or three gases. No larger cell was tried, and no second code has repeated a film.", "lab_check": "Against hydroxyls' measured O 1s shifts in eight crystalline hydroxides and oxyhydroxides, r²SCAN's were 14% (0.16 eV) off on average, mostly too small, which passes our bar of 25%. LAK's and HSE06's were 12% off. In amorphous InGaZnO₄, ZnGa₂O₄ and ZnAl₂O₄, seven separations of O 1s from a metal's line, less the same in that metal's own oxide, were 92% (0.23 eV) off in r²SCAN, which misses that bar, though the sources themselves scatter by 0.1 to 0.3 eV. The shifts of metal–metal bonds in GaSe and InSe had the right sign and were 33% too small, but are too few for a test. No shift at a vacancy or a hydride was checked.", "series": "XPS shifts: oxygen vacancies in amorphous In–Ga–Zn oxide (In:Ga:Zn = 5:1:6)", "cell": {"name": "cell 6, site 130", "atoms_with_no_defect": "In30 Ga6 Zn36 O90", "side_Å": 12.75, "film's_density_g/cm³": 6.14}, "charge": "0", "metals_about_the_vacant_site_in_the_perfect_film": "InZn2", "atoms_within_4_Å_of_the_defect_or_described_below,_by_their_numbers_in_this_cell,_xyz_in_Å": "the vacant site: 0.00 0.00 0.00; In 15: 0.46 -0.57 -1.04; Zn 68: 0.15 1.73 0.15; O 146: 1.07 -2.40 0.02; Zn 61: 0.62 -1.85 1.87; O 126: -1.09 -1.69 -1.97; Zn 45: -2.06 -0.64 1.83; O 150: -1.89 -2.12 0.60; O 137: 0.98 2.03 1.92; O 105: -0.48 -0.68 2.99; O 78: 1.60 2.64 -0.84; Zn 56: -2.76 -1.15 -1.25; O 159: 1.64 -0.22 -2.81; Zn 65: -2.70 1.93 0.41; O 95: -2.24 1.32 2.14; O 149: -1.31 3.11 -0.29; O 101: -3.45 0.18 -0.15; Zn 39: 2.40 1.44 -2.18; In 7: -0.76 -3.52 -0.59; In 25: -0.53 1.44 3.45", "about_this_form": ["The film doesn't go back once this defect is undone, so its changes include a lasting rearrangement."], "atoms": [{"line": "O 1s of atom 146", "is": "the most changed O within 4 Å", "neighbours_(and_how_many_O_each_metal_has)": "Zn at 1.97 Å (4 O), In at 2.20 Å (3 O), In at 2.23 Å (6 O), In at 2.41 Å (6 O)", "from_the_defect_Å": 2.62, "in_the_perfect_film": "Zn at 2.01 Å (5 O), In at 2.13 Å (5 O), In at 2.15 Å (6 O), In at 2.55 Å (5 O)", "moved_from_there_Å": 0.4, "initial-state_shift_in_r²SCAN_eV": 0.44, "of_which_the_change_from_the_perfect_film_eV": 0.36, "shift_with_the_hole_eV": {"r²SCAN": 0.12, "LAK": 0.14, "HSE06": 0.1}}, {"line": "In 3d of atom 15", "is": "a metal with a share of the trapped electrons", "neighbours": "O at 2.12, 2.15 and 2.20 Å; nearest metal Zn at 2.60 Å", "from_the_defect_Å": 1.27, "in_the_perfect_film": "O at 2.09, 2.09, 2.11, 2.13 and 2.29 Å; nearest metal Zn at 2.99 Å", "moved_from_there_Å": 1.1, "s_electrons_gained_in_r²SCAN": 0.19, "initial-state_shift_in_r²SCAN_eV": 0.38, "of_which_the_change_from_the_perfect_film_eV": 0.48, "shift_with_the_hole_eV": {"r²SCAN": -0.1, "LAK": -0.11, "HSE06": -0.11}}, {"line": "Zn 2p of atom 68", "is": "a metal with a share of the trapped electrons", "neighbours": "O at 1.97, 1.98 and 2.06 Å; nearest metal In at 2.60 Å", "from_the_defect_Å": 1.74, "in_the_perfect_film": "O at 1.90, 1.98, 1.99 and 2.00 Å; nearest metal Zn at 2.75 Å", "moved_from_there_Å": 0.23, "s_electrons_gained_in_r²SCAN": 0.05, "initial-state_shift_in_r²SCAN_eV": 0.72, "of_which_the_change_from_the_perfect_film_eV": 0.95, "shift_with_the_hole_eV": {"r²SCAN": 0.15, "LAK": 0.11, "HSE06": 0.12}}], "other_atoms_within_4_Å": {"columns": "the atom (and its neighbours), its distance from the defect in Å, its initial-state shift in r²SCAN, and the change in that from the perfect film, in eV", "rows": ["Zn 61 (4 O, was 5 O) 2.70 0.39 0.30", "O 126 (In2Zn2, was InZn3) 2.81 0.16 0.23", "Zn 45 (4 O) 2.83 0.02 -0.25", "O 150 (In2Zn2, was In2Zn3) 2.90 -0.03 -0.10", "O 137 (In2Zn2) 2.96 -0.12 0.09", "O 105 (InZn3) 3.10 -0.18 0.04", "O 78 (InZn3) 3.20 0.00 -0.12", "Zn 56 (4 O) 3.24 0.54 0.45", "O 159 (In2Zn2) 3.26 -0.07 -0.11", "Zn 65 (4 O) 3.34 0.03 0.06", "O 95 (In2Zn2) 3.37 0.29 -0.04", "O 149 (In2Zn2) 3.39 0.15 0.11", "O 101 (Zn4) 3.46 -0.09 -0.16", "Zn 39 (4 O) 3.55 -0.12 -0.09", "In 7 (6 O) 3.65 0.01 0.13", "In 25 (6 O) 3.77 -0.38 0.00"]}, "initial-state_shifts_in_r²SCAN_of_the_cell's_89_O": {"mean_change_from_the_perfect_film_of_the_10_within_4_Å_eV": 0.03, "greatest_eV": {"here": 1.0, "at_the_same_sites_in_the_perfect_film": 0.93}, "number_over_+0.8_eV": {"here": 1, "at_the_same_sites_in_the_perfect_film": 1}}, "mean_seconds_for_one_hole_on_16_vCPUs,_with_the_last_two_starting_from_r²SCAN's_orbitals": {"the start in PBEsol": 196, "r²SCAN": 371, "LAK": 459, "HSE06": 2478}, "run_times": ["r²SCAN ground state, with core levels and field gradients, in VASP, 2 runs (161 to 162 atoms): 582 to 634 s each on 16 vCPUs (AMD EPYC, Intel Xeon).", "single points with a core hole in r²SCAN, then LAK, then HSE06, in VASP, 3 runs (161 atoms): 2,768 to 4,648 s each on 16 vCPUs (AMD EPYC, Intel Xeon).", "LAK ground state, with core levels and field gradients, in VASP (161 atoms): 611 s on 16 vCPUs (Intel Xeon).", "HSE06 ground state, with core levels and field gradients, in VASP (161 atoms): 3,774 s on 16 vCPUs (AMD EPYC)."]}